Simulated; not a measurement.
{"formula": "La2Pd2SnP", "space_group": "P-6m2", "property": "Mössbauer parameters", "of": {"nucleus": "119Sn"}, "method": {"name": "r²SCAN", "program": "dft", "known_error": "In our tests its isomer shifts missed 27 measured ones by 0.12 mm/s on average, and its splittings were typically a quarter off, and too large for tin(II)."}, "notes": ["The parameters are for atoms at rest. Velocities are for the γ ray of 23.87 keV.", "The isomer shift is against CaSnO₃ or SnO₂, from the density at the nucleus by a straight line that is fitted to the measured shifts of 27 sites. How well it ranks similar crystals hasn't been tested.", "Spin–orbit coupling is left out, which can move the gradients at and beside Sn. In our tests it moved some heavy elements' by next to nothing, and Bi's in Bi₂Se₃ by over half."], "caution": "Some of these results are doubtful; see the notes after them.", "values": {"sites": {"Sn": {"isomer_shift_mm_per_s": 1.76, "quadrupole_splitting_mm_per_s": null}}}, "structure": {"cell": {"a": 4.439, "c": 8.354}, "sites": [["La", "2g", 0, 0, 0.2303], ["Pd", "1c", "1/3", "2/3", 0], ["Pd", "1f", "2/3", "1/3", 0.5], ["Sn", "1d", "1/3", "2/3", 0.5], ["P", "1e", "2/3", "1/3", 0]], "relaxed_in": "r²SCAN", "starting_structure": "a calculated one from the Open Quantum Materials Database"}, "ground_state": {"method": "r²SCAN", "program": "dft", "energy_above_hull_meV_per_atom": 67, "magnetic_order": "none"}, "notes_on_the_results": {"notes": ["At Sn the quadrupole splitting comes out as 0.13 mm/s in size. That isn't given as a value, since a coarser mesh of k-points changes it by 0.09 mm/s."]}, "run_times": {"this_property": ["r²SCAN single point with electric field gradients (6 atoms, 3,610 k-points): 18 s on 16 vCPUs (AMD EPYC).", "r²SCAN single point with electric field gradients (6 atoms, 1,568 k-points): 52 s on 4 vCPUs (Intel Xeon).", "Together these used 8.3 vCPU-minutes."]}}